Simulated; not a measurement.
{"step": "SiH2N(CH3)2* → SiHN(CH3)2* + H*", "face": "PtSi(011)", "about": "Part of a network of reactions for the thermal atomic layer deposition of PtSi on itself. The slab was cut from the crystal at rev-vdW-DF2's lattice (a = 5.657, b = 3.626, c = 5.967 Å), and is 8.2 Å thick, with its lowest 50% of atoms held and Si outermost. In rev-vdW-DF2 it had the lowest surface energy of 37 endings of 9 low-index faces that aren't polar, each in its smallest cell, at chemical potentials midway between those of the film's equilibria with its two neighbouring solids. In rev-vdW-DF2's tests of this slab with Cl, CO and an adatom, a finer k-mesh than the energies' moved an energy of adsorption by up to 0.02 eV (1.4%), and more held layers by 0.11 eV (9.7%), where the percentages are of those energies' mean size.", "method": "Plane-wave PAW DFT in our DFT code. rev-vdW-DF2 made the structures and vibrations, from starts that learned potentials proposed, and r²SCAN+rVV10, optB88-vdW and RPBE are single points on those structures. optB88-vdW is close kin to rev-vdW-DF2, so their agreement shows little, and RPBE has no dispersion, so it binds large fragments too weakly. A star marks what is adsorbed. Each fragment is alone in its cell on a clean face, where a film that grows is crowded and rough. Energies are electronic, with no zero-point energy unless they say so. The slab is Pt48Si48, with its lowest 48 atoms held, in a cell of 1.58 nm² by 27.5 Å, with a dipole correction. Its k-mesh is 2×2 shifted for structures and 2×2 shifted for energies, which are extrapolated from a Gaussian smearing of 0.2 eV. Each energy had a search for lower electronic states. rev-vdW-DF2's also tested for a magnet, and the other methods have spin only where it found one. Wavenumbers are with the slab held still, so by the reduced mass the stretch of a bond to one of its atoms is too low, by up to about half where that atom is much the lighter. Reactants and products are each at their lowest found, and apart, from runs that aren't among those timed here. Atoms count as bonded within 1.22 times the sum of their covalent radii plus 0.1 Å, and hollows of different stacking aren't told apart.", "search": "The learned potential PET-MAD began 18 scans and 40 guesses with the bonds half made, and refined the lowest, which it also tried at 24 other places. Another learned potential climbed from 32 copies of the lowest tops. DFT tried 3 of the lowest paths, and a lower one may exist. Moves between sites and conformers are taken to be faster than the step. One calculator jumped between all these structures, which is the likely cause of any warning on its trajectory's energy.", "known_errors": ["Against 15 barriers of small molecules on Ru, Rh, Ir and NiAl, derived from measurements (three are those of functionals that match molecular beams, one of them RPBE), the mean absolute error was 0.41 eV (46% of the mean size) in rev-vdW-DF2, 0.50 (55%) in r²SCAN+rVV10, 0.35 (39%) in optB88-vdW and 0.16 (18%) in RPBE. On average rev-vdW-DF2 put the 7 from the gas 0.56 eV (77%) too low, the 5 splittings on the surface 0.29 eV (31%) too low and the 3 recombinations 0.28 eV (22%) too high. In rev-vdW-DF2, 29 differences between them of over 0.2 eV (0.87 on average) were 58% off, and 86% had the right sign. So rev-vdW-DF2 missed our pass mark (0.2 eV and 25%, with differences under 50% off and 85% right in sign). RPBE met it. Trends between faces are barely tested. No measured case had a halogen, a precursor or a large ligand, or was on Mo or a silicide.", "A random 162 steps were searched again on PET-MAD alone, about three times as hard and from another seed. In rev-vdW-DF2 its top was over 0.1 eV lower (about 14% of a typical barrier) in 24, and that much higher in 11. Only 10 of the lower ones were converged saddles that lead to the products, and those were at most 0.5 eV lower.", "As a test of the program alone, VASP made r²SCAN+rVV10 single points on the same structures for 1099 steps of smaller fragments without spin. Its barriers differed from our DFT code's by a mean 0.004 eV (0.6% of their mean size), and by at most 0.03."], "outcome": "The top is a saddle that was converged on DFT's forces, with a negative curvature along its mode. DFT relaxations from its two sides gave the structures before and after it. Those could stop at 0.05 eV/Å, so either may be a shelf and no true minimum.", "top_above_the_reactants_eV": {"rev-vdW-DF2": 0.97, "r²SCAN+rVV10": 1.01, "optB88-vdW": 1.02, "RPBE": 0.97, "range": "0.05 eV, 5% of their mean size (0.05 eV without RPBE)"}, "reaction_energy_eV": {"rev-vdW-DF2": -0.33, "r²SCAN+rVV10": -0.54, "optB88-vdW": -0.25, "RPBE": -0.42, "range": "0.29 eV, 75% of their mean size (0.29 eV without RPBE)", "signs": "agree"}, "rates": {"about": "By transition-state theory, at kT/h over the highest in free energy of the top and the two sides, with no tunnelling, diffusion or count of equivalent paths. Where two fragments meet, a constant is per site, and is to be multiplied by both coverages. The adsorbate's atoms vibrate harmonically on a rigid slab, with imaginary modes and those under 50 cm⁻¹ raised to that, which understates the entropy of what is loosely bound.", "°C": [200, 300, 400], "forward": {"rev-vdW-DF2_zero_point_change_to_the_top_eV": -0.09, "rev-vdW-DF2_prefactor_over_the_top_at_300_°C_per_s": "8.7e+12", "log10_rate_constant_per_s": {"rev-vdW-DF2": [3.6, 5.3, 6.5], "r²SCAN+rVV10": [3.1, 4.9, 6.2], "optB88-vdW": [3.0, 4.8, 6.0], "RPBE": [3.5, 5.2, 6.4], "range": [0.6, 0.5, 0.5], "range_without_RPBE": [0.6, 0.5, 0.5]}}, "backward": {"rev-vdW-DF2_zero_point_change_to_the_top_eV": -0.06, "rev-vdW-DF2_prefactor_over_the_top_at_300_°C_per_s": "1.5e+13", "log10_rate_constant_per_s": {"rev-vdW-DF2": [0.0, 2.4, 4.0], "r²SCAN+rVV10": [-2.6, 0.2, 2.2], "optB88-vdW": [0.2, 2.5, 4.1], "RPBE": [-1.0, 1.5, 3.3], "range": [2.8, 2.3, 1.9], "range_without_RPBE": [2.8, 2.3, 1.9]}}}, "in_rev-vdW-DF2": {"apart": {"SiH2N(CH3)2*": "N to 1 Si; Si to 1 Pt and 1 Si", "SiHN(CH3)2*": "N to 1 Si; Si to 1 Pt and 2 Si", "H*": "H to 1 Si"}, "along_the_path": {"before": {"eV_against_the_top_on_the_structures_mesh": -0.81, "parting_Si10–H12_Å": 1.5, "bonded": "N to 1 Si; Si to 1 Pt and 1 Si"}, "top": {"eV_against_the_top_on_the_structures_mesh": 0.0, "parting_Si10–H12_Å": 2.42, "bonded": "N to 1 Si; Si to 1 Pt and 1 Si; H to 1 Si"}, "after": {"eV_against_the_top_on_the_structures_mesh": -0.37, "parting_Si10–H12_Å": 3.42, "bonded": "N to 1 Si; Si to 1 Pt and 1 Si; H to 1 Si"}}, "at_the_top": {"bonds_to_the_slab_Å": {"N5–Si(s)": [1.96], "Si10–Pt(s)": [2.32], "Si10–Si(s)": [2.82], "H12–Si(s)": [1.53]}, "own_bonds_Å": {"C1–N5": 1.49, "N5–C6": 1.49, "N5–Si10": 1.91, "Si10–H11": 1.51}, "bader_charge_e": -0.36, "bader_charges_e": {"C1": 0.26, "N5": -1.51, "C6": 0.27, "Si10": 1.65}, "work_function_eV": {"clean": 5.07, "with_it": 4.14}, "d_band_centre_of_the_bonded_atoms_when_clean_eV": -3.52, "largest_move_of_a_slab_atom_Å": 0.15, "wavenumbers_cm-1": "209i 76 100 146 203 211 239 263 281 309 346 433 515 550 568 699 864 994 1073 1089 1149 1203 1383 1408 1419 1426 1440 1447 1891 2021 2925 2932 3004 3007 3013 3029", "structure_Å": "C1 0.00 0.00 2.51; H2 0.38 -1.03 2.49; H3 -0.08 0.35 3.55; H4 -0.99 0.01 2.04; N5 0.93 0.89 1.76; C6 2.25 0.93 2.45; H7 2.95 1.55 1.88; H8 2.12 1.34 3.47; H9 2.66 -0.09 2.52; Si10 0.08 2.57 1.44; H11 0.23 3.22 2.80; H12 2.07 3.94 1.46; Si(s) 1.08 0.46 -0.14; Pt(s) 0.21 2.68 -0.87; Si(s) 2.28 3.88 -0.05"}}, "run_times": ["a search for a fragment's poses with the learned potential PET-MAD (108 atoms): 766 s on 16 vCPUs (Intel Xeon).", "a search for a step's saddles with the learned potential PET-MAD (108 atoms): 671 s on 16 vCPUs (AMD EPYC).", "rev-vdW-DF2 search for a saddle and its ends in our DFT code, with the learned potential PET-MAD choosing the steps (108 atoms): 1,568 s on 16 vCPUs (AMD EPYC).", "rev-vdW-DF2 relaxation of a slab in our DFT code (96 atoms): 43 s on 16 vCPUs (AMD EPYC).", "rev-vdW-DF2 single point on a slab in our DFT code, with a search for lower electronic states, 3 runs (96 to 108 atoms): 36 to 783 s each on 16 vCPUs (AMD EPYC, Intel Xeon).", "r²SCAN+rVV10 single point on a slab in our DFT code, with a search for lower electronic states, 2 runs (96 to 108 atoms): 139 to 272 s each on 16 vCPUs (AMD EPYC, Intel Xeon).", "optB88-vdW single point on a slab in our DFT code, with a search for lower electronic states, 2 runs (96 to 108 atoms): 39 to 260 s each on 16 vCPUs (AMD EPYC, Intel Xeon).", "RPBE single point on a slab in our DFT code, with a search for lower electronic states, 2 runs (96 to 108 atoms): 25 to 48 s each on 16 vCPUs (AMD EPYC).", "searches for saddles and their ends with a learned potential, and not DFT (108 atoms): 17 s on one shared H100.", "rev-vdW-DF2 force constants of an adsorbate by finite differences in our DFT code, 2 runs (108 atoms): 824 to 2,933 s each on 16 vCPUs (AMD EPYC, Intel Xeon)."]}